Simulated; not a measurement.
{"material": "monolayer MoTe₂ on TaC(100)", "family": "contacts to monolayer semiconductors", "design": {"channel": "MoTe2", "contact": "TaC", "face": null}, "system": "monolayer MoTe₂ on TaC(100)", "channel": "MoTe₂", "contact": "TaC", "contact_structure": "rock salt", "contact_face": "(100)", "method": "One unstrained sheet on a slab of the contact, relaxed in r²SCAN+rVV10 by our DFT code, with 0.1 eV of Gaussian smearing, from a structure that the learned potential PET-MAD had chosen and relaxed. The Fermi level and the electrostatic potential are from r²SCAN+rVV10 single points in our DFT code. The work of separation is from r²SCAN+rVV10 single points on the whole and its two parts, in our DFT code. The free sheet's HSE06 band edges, from our DFT code, with corrections for spin–orbit coupling and the k-mesh from r²SCAN+rVV10 in VASP 6.6.1 (our patched build), are placed by the electrostatic potential at the sheet's innermost atoms. The values are the cells' weighted mean. The sheet can shift the work function even of this contact's underside, so that is taken from a single point on each bare slab, with the contact's atoms left in place, in r²SCAN+rVV10 in our DFT code. The change in the vacuum level is counted from that bare underside too, so it includes any change that the sheet makes by moving the contact's top atoms.", "check_against_measurements": {"summary": "Against published spectra of 18 monolayers on clean conductors (such as those of Bruix et al.), hole barriers were 0.20 eV off (root mean square, and 0.64 at worst), and the change from one channel to another 0.13 eV off, while three monolayer transistors' electron barriers (Xing et al. and Liu et al.) were 0.16 to 0.63 eV under the calculated ones. The change from one contact to another is much less sure: in those spectra it was 0.23 eV off, no better than predicting no change (0.20), and in devices, mostly of thicker flakes that were calculated as one sheet, it was 0.34 eV off against 0.42, a gain that rests on one laboratory's series, with only 5 of 14 large calculated changes measured at half their size or more. One more measured contact gave no result, as its relaxation didn't settle. A later comparison, with one spectrum each of MoSSe, WSSe, PtTe₂, phosphorene, arsenene and PbI₂ (such as that of Sakano et al.), was worse: their hole barriers were 0.38 eV off (0.73 for phosphorene), and a change of channel 0.41 eV, against 0.73 for predicting none. Beyond those, only the dichalcogenides of Mo and W, PtSe₂, InSe and GaSe were compared. The other properties, the metallic compounds and most of the other contacts weren't.", "properties": {"electron barrier": {"bar": "missed, with an error of 0.23 eV in a change of contact in spectra, against 0.20 for predicting no change, though it met the bar in devices and, over all the spectra, for a change of channel", "least_change_taken_as_resolved": "0.45 eV"}, "hole barrier": {"bar": "missed, with an error of 0.23 eV in a change of contact in spectra, against 0.20 for predicting no change, though it met the bar in devices and, over all the spectra, for a change of channel", "least_change_taken_as_resolved": "0.45 eV"}}, "failed": {"a barrier's change between two contacts, against spectra": "an error in a change of 0.23 eV, against a bar of 0.40 and 0.20 for predicting no change, though it beat that against devices"}}, "limits": "This is an ideal, clean and static contact to an undoped sheet, unlike a metal that is evaporated straight onto one. The free sheet's edges are moved rigidly, which leaves out the contact's screening of the gap and the mixing of their states. Barriers read from transistors can be far lower. Only pure Fe, Co and Ni have spin, and no charge density wave is looked for, though a contact's free top layer can relax into one. A thin slab's work function and the change in its vacuum level swing with its thickness, and the sheet can settle differently on each slab. Here the two slabs' changes are 0.09 eV apart (2.5% of the work function).", "caution": "Some of these results are doubtful; see the notes after them.", "definitions": "The electron barrier is the sheet's conduction edge less the Fermi level, and the hole barrier the Fermi level less its valence edge. The spacing is between the two facing planes of atoms. The work of separation parts the two without letting either relax.", "free_sheet": {"structure": "2H", "lattice_A": [3.539, 3.539], "ionisation_energy_eV": 5.079, "electron_affinity_eV": 3.703}, "values": {"electron_barrier_eV": 0.258, "hole_barrier_eV": 1.118, "work_function_of_slab_underside_eV": 3.536, "vacuum_level_change_on_adding_sheet_eV": 0.398, "rigid_work_of_separation_J_per_m2": 0.864, "spacing_between_outer_planes_A": 3.042}, "cells": [{"contact_thickness": "4 planes", "contact_strains": [-0.0168, -0.0269], "area_A2": 75.92, "weight": 0.5, "values": {"electron_barrier_eV": 0.252, "hole_barrier_eV": 1.124, "work_function_of_slab_underside_eV": 3.486, "vacuum_level_change_on_adding_sheet_eV": 0.443, "rigid_work_of_separation_J_per_m2": 0.828, "spacing_between_outer_planes_A": 3.069}, "largest_force_eV_per_A": 0.007, "structure_from_learned_potential": {"cell_A": [[-0.0, 6.129, 0.0], [-12.386, -3.065, 0.0], [0.0, 0.0, 27.7]], "symbols": ["Mo", "Te", "Te", "Mo", "Te", "Te", "Mo", "Te", "Te", "Mo", "Te", "Te", "Mo", "Te", "Te", "Mo", "Te", "Te", "Mo", "Te", "Te", "Ta", "Ta", "Ta", "Ta", "Ta", "Ta", "Ta", "Ta", "C", "C", "C", "C", "C", "C", "C", "C", "Ta", "Ta", "Ta", "Ta", "Ta", "Ta", "Ta", "Ta", "C", "C", "C", "C", "C", "C", "C", "C", "Ta", "Ta", "Ta", "Ta", "Ta", "Ta", "Ta", "Ta", "C", "C", "C", "C", "C", "C", "C", "C", "Ta", "Ta", "Ta", "Ta", "Ta", "Ta", "Ta", "Ta", "C", "C", "C", "C", "C", "C", "C", "C"], "positions_A": [[-12.822, 4.118, 18.888], [-12.804, 6.148, 20.691], [-12.786, 6.146, 17.067], [-9.268, 4.123, 18.894], [-9.268, 6.148, 20.7], [-9.271, 6.145, 17.062], [-11.032, 7.154, 18.888], [-11.042, 9.213, 20.673], [-11.046, 9.206, 17.114], [-5.716, 4.118, 18.885], [-5.733, 6.148, 20.689], [-5.753, 6.147, 17.066], [-7.508, 7.155, 18.886], [-7.492, 9.213, 20.672], [-7.488, 9.206, 17.111], [-2.174, 4.104, 18.882], [-2.2, 6.149, 20.676], [-2.215, 6.145, 17.086], [-3.979, 7.169, 18.881], [-3.951, 9.214, 20.675], [-3.935, 9.21, 17.084], [0.007, -0.002, 13.713], [-3.086, -0.001, 13.718], [-6.187, -0.001, 13.724], [-9.288, -0.001, 13.724], [-0.004, 3.064, 13.724], [-3.105, 3.064, 13.718], [-6.199, 3.063, 13.713], [-9.289, 3.063, 13.712], [-10.838, -1.531, 13.919], [-1.549, 1.532, 13.918], [-4.644, 1.53, 13.918], [-7.74, 1.529, 13.919], [-10.838, 1.529, 13.919], [-1.55, 4.594, 13.918], [-4.645, 4.596, 13.918], [-7.741, -1.531, 13.919], [-10.838, 1.532, 11.539], [-1.548, 4.597, 11.539], [-4.645, 4.597, 11.539], [-7.741, -1.532, 11.539], [-10.838, -1.532, 11.539], [-1.548, 1.532, 11.539], [-4.645, 1.532, 11.539], [-7.741, 1.532, 11.539], [-9.289, 3.065, 11.64], [0.0, 0.0, 11.64], [-3.096, 0.0, 11.64], [-6.193, 0.0, 11.64], [-9.289, 0.0, 11.64], [0.0, 3.065, 11.64], [-3.096, 3.065, 11.64], [-6.193, 3.065, 11.64], [-9.289, 0.0, 9.42], [0.0, 3.065, 9.42], [-3.096, 3.065, 9.42], [-6.193, 3.065, 9.42], [-9.289, 3.065, 9.42], [0.0, 0.0, 9.42], [-3.096, 0.0, 9.42], [-6.193, 0.0, 9.42], [-7.741, 1.532, 9.298], [-10.838, 1.532, 9.298], [-1.548, 4.597, 9.298], [-4.645, 4.597, 9.298], [-7.741, -1.532, 9.298], [-10.838, -1.532, 9.298], [-1.548, 1.532, 9.298], [-4.645, 1.532, 9.298], [-7.741, -1.532, 7.238], [-10.838, -1.532, 7.238], [-1.548, 1.532, 7.238], [-4.645, 1.532, 7.238], [-7.741, 1.532, 7.238], [-10.838, 1.532, 7.238], [-1.548, 4.597, 7.238], [-4.645, 4.597, 7.238], [-6.193, 0.0, 7.0], [-9.289, 0.0, 7.0], [0.0, 3.065, 7.0], [-3.096, 3.065, 7.0], [-6.193, 3.065, 7.0], [-9.289, 3.065, 7.0], [0.0, 0.0, 7.0], [-3.096, 0.0, 7.0]]}, "structure_after_dft": {"cell_A": [[-0.0, 6.129, 0.0], [-12.386, -3.065, 0.0], [0.0, 0.0, 27.7]], "symbols": ["Mo", "Te", "Te", "Mo", "Te", "Te", "Mo", "Te", "Te", "Mo", "Te", "Te", "Mo", "Te", "Te", "Mo", "Te", "Te", "Mo", "Te", "Te", "Ta", "Ta", "Ta", "Ta", "Ta", "Ta", "Ta", "Ta", "C", "C", "C", "C", "C", "C", "C", "C", "Ta", "Ta", "Ta", "Ta", "Ta", "Ta", "Ta", "Ta", "C", "C", "C", "C", "C", "C", "C", "C", "Ta", "Ta", "Ta", "Ta", "Ta", "Ta", "Ta", "Ta", "C", "C", "C", "C", "C", "C", "C", "C", "Ta", "Ta", "Ta", "Ta", "Ta", "Ta", "Ta", "Ta", "C", "C", "C", "C", "C", "C", "C", "C"], "positions_A": [[-12.828, 4.138, 18.71], [-12.797, 6.169, 20.514], [-12.774, 6.168, 16.916], [-9.266, 4.142, 18.71], [-9.268, 6.168, 20.517], [-9.269, 6.171, 16.913], [-11.029, 7.181, 18.71], [-11.043, 9.24, 20.494], [-11.06, 9.224, 16.934], [-5.706, 4.136, 18.71], [-5.738, 6.169, 20.513], [-5.764, 6.168, 16.916], [-7.506, 7.181, 18.71], [-7.491, 9.24, 20.495], [-7.471, 9.225, 16.933], [-2.168, 4.125, 18.71], [-2.203, 6.172, 20.503], [-2.238, 6.163, 16.925], [-3.982, 7.19, 18.71], [-3.946, 9.236, 20.504], [-3.91, 9.228, 16.925], [0.014, -0.002, 13.767], [-3.078, -0.001, 13.788], [-6.182, 0.0, 13.803], [-9.289, 0.002, 13.807], [-0.01, 3.065, 13.804], [-3.114, 3.063, 13.79], [-6.208, 3.063, 13.769], [-9.29, 3.063, 13.757], [-10.836, -1.53, 13.921], [-1.546, 1.532, 13.923], [-4.644, 1.53, 13.924], [-7.742, 1.529, 13.923], [-10.837, 1.529, 13.922], [-1.548, 4.594, 13.923], [-4.647, 4.597, 13.922], [-7.743, -1.53, 13.92], [-10.838, 1.532, 11.585], [-1.548, 4.597, 11.585], [-4.645, 4.597, 11.585], [-7.741, -1.532, 11.585], [-10.838, -1.532, 11.585], [-1.548, 1.532, 11.585], [-4.645, 1.532, 11.585], [-7.741, 1.532, 11.585], [-9.289, 3.065, 11.705], [0.0, 0.0, 11.705], [-3.096, 0.0, 11.705], [-6.193, 0.0, 11.705], [-9.289, 0.0, 11.705], [0.0, 3.065, 11.705], [-3.096, 3.065, 11.705], [-6.193, 3.065, 11.705], [-9.289, 0.0, 9.503], [0.0, 3.065, 9.503], [-3.096, 3.065, 9.503], [-6.193, 3.065, 9.503], [-9.289, 3.065, 9.503], [0.0, 0.0, 9.503], [-3.096, 0.0, 9.503], [-6.193, 0.0, 9.503], [-7.741, 1.532, 9.342], [-10.838, 1.532, 9.342], [-1.548, 4.597, 9.342], [-4.645, 4.597, 9.342], [-7.741, -1.532, 9.342], [-10.838, -1.532, 9.342], [-1.548, 1.532, 9.342], [-4.645, 1.532, 9.342], [-7.741, -1.532, 7.294], [-10.838, -1.532, 7.294], [-1.548, 1.532, 7.294], [-4.645, 1.532, 7.294], [-7.741, 1.532, 7.294], [-10.838, 1.532, 7.294], [-1.548, 4.597, 7.294], [-4.645, 4.597, 7.294], [-6.193, 0.0, 7.084], [-9.289, 0.0, 7.084], [0.0, 3.065, 7.084], [-3.096, 3.065, 7.084], [-6.193, 3.065, 7.084], [-9.289, 3.065, 7.084], [0.0, 0.0, 7.084], [-3.096, 0.0, 7.084]]}}, {"contact_thickness": "5 planes", "contact_strains": [-0.0168, -0.0269], "area_A2": 75.92, "weight": 0.5, "values": {"electron_barrier_eV": 0.263, "hole_barrier_eV": 1.113, "work_function_of_slab_underside_eV": 3.586, "vacuum_level_change_on_adding_sheet_eV": 0.353, "rigid_work_of_separation_J_per_m2": 0.899, "spacing_between_outer_planes_A": 3.015}, "largest_force_eV_per_A": 0.004, "structure_from_learned_potential": {"cell_A": [[-0.0, 6.129, 0.0], [-12.386, -3.065, 0.0], [0.0, 0.0, 29.961]], "symbols": ["Mo", "Te", "Te", "Mo", "Te", "Te", "Mo", "Te", "Te", "Mo", "Te", "Te", "Mo", "Te", "Te", "Mo", "Te", "Te", "Mo", "Te", "Te", "Ta", "Ta", "Ta", "Ta", "Ta", "Ta", "Ta", "Ta", "C", "C", "C", "C", "C", "C", "C", "C", "Ta", "Ta", "Ta", "Ta", "Ta", "Ta", "Ta", "Ta", "C", "C", "C", "C", "C", "C", "C", "C", "Ta", "Ta", "Ta", "Ta", "Ta", "Ta", "Ta", "Ta", "C", "C", "C", "C", "C", "C", "C", "C", "Ta", "Ta", "Ta", "Ta", "Ta", "Ta", "Ta", "Ta", "C", "C", "C", "C", "C", "C", "C", "C", "Ta", "Ta", "Ta", "Ta", "Ta", "Ta", "Ta", "Ta", "C", "C", "C", "C", "C", "C", "C", "C"], "positions_A": [[-11.036, 4.089, 21.15], [-11.046, 6.147, 22.936], [-11.049, 6.139, 19.376], [-7.511, 4.089, 21.149], [-7.496, 6.147, 22.935], [-7.492, 6.139, 19.373], [-9.272, 7.184, 21.157], [-9.271, 9.21, 22.961], [-9.274, 9.207, 19.326], [-3.982, 4.102, 21.144], [-3.955, 6.147, 22.938], [-3.939, 6.143, 19.348], [-5.72, 7.181, 21.148], [-5.737, 9.211, 22.952], [-5.756, 9.209, 19.33], [-0.439, 4.116, 21.151], [-0.421, 6.146, 22.953], [-0.403, 6.143, 19.33], [-2.178, 7.167, 21.144], [-2.203, 9.211, 22.939], [-2.217, 9.207, 19.351], [-0.005, -0.002, 15.978], [-3.106, -0.002, 15.971], [-6.2, -0.003, 15.962], [-9.289, -0.003, 15.959], [0.008, 3.062, 15.962], [-3.086, 3.062, 15.971], [-6.187, 3.063, 15.978], [-9.289, 3.063, 15.979], [-10.838, -1.537, 16.181], [-1.55, 1.528, 16.179], [-4.645, 1.53, 16.18], [-7.741, 1.532, 16.182], [-10.839, 1.532, 16.183], [-1.549, 4.596, 16.18], [-4.644, 4.594, 16.178], [-7.741, -1.537, 16.181], [-10.838, 1.532, 13.824], [-1.548, 4.597, 13.824], [-4.645, 4.597, 13.824], [-7.741, -1.532, 13.824], [-10.838, -1.532, 13.824], [-1.548, 1.532, 13.824], [-4.645, 1.532, 13.824], [-7.741, 1.532, 13.824], [-9.289, 3.065, 13.862], [0.0, 0.0, 13.862], [-3.096, 0.0, 13.862], [-6.193, 0.0, 13.862], [-9.289, 0.0, 13.862], [0.0, 3.065, 13.862], [-3.096, 3.065, 13.862], [-6.193, 3.065, 13.862], [-9.289, 0.0, 11.579], [0.0, 3.065, 11.579], [-3.096, 3.065, 11.579], [-6.193, 3.065, 11.579], [-9.289, 3.065, 11.579], [0.0, 0.0, 11.579], [-3.096, 0.0, 11.579], [-6.193, 0.0, 11.579], [-7.741, 1.532, 11.608], [-10.838, 1.532, 11.608], [-1.548, 4.597, 11.608], [-4.645, 4.597, 11.608], [-7.741, -1.532, 11.608], [-10.838, -1.532, 11.608], [-1.548, 1.532, 11.608], [-4.645, 1.532, 11.608], [-7.741, -1.532, 9.41], [-10.838, -1.532, 9.41], [-1.548, 1.532, 9.41], [-4.645, 1.532, 9.41], [-7.741, 1.532, 9.41], [-10.838, 1.532, 9.41], [-1.548, 4.597, 9.41], [-4.645, 4.597, 9.41], [-6.193, 0.0, 9.317], [-9.289, 0.0, 9.317], [0.0, 3.065, 9.317], [-3.096, 3.065, 9.317], [-6.193, 3.065, 9.317], [-9.289, 3.065, 9.317], [0.0, 0.0, 9.317], [-3.096, 0.0, 9.317], [-6.193, 3.065, 7.244], [-9.289, 3.065, 7.244], [0.0, 0.0, 7.244], [-3.096, 0.0, 7.244], [-6.193, 0.0, 7.244], [-9.289, 0.0, 7.244], [0.0, 3.065, 7.244], [-3.096, 3.065, 7.244], [-4.645, 4.597, 7.0], [-7.741, -1.532, 7.0], [-10.838, -1.532, 7.0], [-1.548, 1.532, 7.0], [-4.645, 1.532, 7.0], [-7.741, 1.532, 7.0], [-10.838, 1.532, 7.0], [-1.548, 4.597, 7.0]]}, "structure_after_dft": {"cell_A": [[-0.0, 6.129, 0.0], [-12.386, -3.065, 0.0], [0.0, 0.0, 29.961]], "symbols": ["Mo", "Te", "Te", "Mo", "Te", "Te", "Mo", "Te", "Te", "Mo", "Te", "Te", "Mo", "Te", "Te", "Mo", "Te", "Te", "Mo", "Te", "Te", "Ta", "Ta", "Ta", "Ta", "Ta", "Ta", "Ta", "Ta", "C", "C", "C", "C", "C", "C", "C", "C", "Ta", "Ta", "Ta", "Ta", "Ta", "Ta", "Ta", "Ta", "C", "C", "C", "C", "C", "C", "C", "C", "Ta", "Ta", "Ta", "Ta", "Ta", "Ta", "Ta", "Ta", "C", "C", "C", "C", "C", "C", "C", "C", "Ta", "Ta", "Ta", "Ta", "Ta", "Ta", "Ta", "Ta", "C", "C", "C", "C", "C", "C", "C", "C", "Ta", "Ta", "Ta", "Ta", "Ta", "Ta", "Ta", "Ta", "C", "C", "C", "C", "C", "C", "C", "C"], "positions_A": [[-11.028, 4.089, 20.933], [-11.047, 6.166, 22.703], [-11.067, 6.148, 19.163], [-7.515, 4.09, 20.933], [-7.493, 6.166, 22.704], [-7.471, 6.148, 19.162], [-9.269, 7.217, 20.928], [-9.271, 9.221, 22.75], [-9.273, 9.228, 19.124], [-3.995, 4.115, 20.928], [-3.947, 6.163, 22.72], [-3.905, 6.155, 19.146], [-5.701, 7.204, 20.926], [-5.741, 9.223, 22.739], [-5.774, 9.225, 19.131], [-0.453, 4.14, 20.926], [-0.415, 6.158, 22.74], [-0.384, 6.16, 19.13], [-2.161, 7.178, 20.928], [-2.208, 9.228, 22.718], [-2.251, 9.219, 19.147], [-0.017, 0.001, 16.079], [-3.125, -0.0, 16.063], [-6.216, -0.001, 16.035], [-9.29, -0.001, 16.02], [0.021, 3.064, 16.033], [-3.068, 3.064, 16.061], [-6.175, 3.066, 16.078], [-9.289, 3.067, 16.082], [-10.837, -1.534, 16.199], [-1.548, 1.531, 16.202], [-4.647, 1.532, 16.202], [-7.743, 1.532, 16.2], [-10.835, 1.532, 16.2], [-1.545, 4.596, 16.202], [-4.645, 4.596, 16.203], [-7.742, -1.534, 16.2], [-10.838, 1.532, 13.92], [-1.548, 4.597, 13.92], [-4.645, 4.597, 13.92], [-7.741, -1.532, 13.92], [-10.838, -1.532, 13.92], [-1.548, 1.532, 13.92], [-4.645, 1.532, 13.92], [-7.741, 1.532, 13.92], [-9.289, 3.065, 13.899], [0.0, 0.0, 13.899], [-3.096, 0.0, 13.899], [-6.193, 0.0, 13.899], [-9.289, 0.0, 13.899], [0.0, 3.065, 13.899], [-3.096, 3.065, 13.899], [-6.193, 3.065, 13.899], [-9.289, 0.0, 11.655], [0.0, 3.065, 11.655], [-3.096, 3.065, 11.655], [-6.193, 3.065, 11.655], [-9.289, 3.065, 11.655], [0.0, 0.0, 11.655], [-3.096, 0.0, 11.655], [-6.193, 0.0, 11.655], [-7.741, 1.532, 11.664], [-10.838, 1.532, 11.664], [-1.548, 4.597, 11.664], [-4.645, 4.597, 11.664], [-7.741, -1.532, 11.664], [-10.838, -1.532, 11.664], [-1.548, 1.532, 11.664], [-4.645, 1.532, 11.664], [-7.741, -1.532, 9.425], [-10.838, -1.532, 9.425], [-1.548, 1.532, 9.425], [-4.645, 1.532, 9.425], [-7.741, 1.532, 9.425], [-10.838, 1.532, 9.425], [-1.548, 4.597, 9.425], [-4.645, 4.597, 9.425], [-6.193, 0.0, 9.414], [-9.289, 0.0, 9.414], [0.0, 3.065, 9.414], [-3.096, 3.065, 9.414], [-6.193, 3.065, 9.414], [-9.289, 3.065, 9.414], [0.0, 0.0, 9.414], [-3.096, 0.0, 9.414], [-6.193, 3.065, 7.302], [-9.289, 3.065, 7.302], [0.0, 0.0, 7.302], [-3.096, 0.0, 7.302], [-6.193, 0.0, 7.302], [-9.289, 0.0, 7.302], [0.0, 3.065, 7.302], [-3.096, 3.065, 7.302], [-4.645, 4.597, 7.081], [-7.741, -1.532, 7.081], [-10.838, -1.532, 7.081], [-1.548, 1.532, 7.081], [-4.645, 1.532, 7.081], [-7.741, 1.532, 7.081], [-10.838, 1.532, 7.081], [-1.548, 4.597, 7.081]]}}], "notes_on_the_results": {"notes": ["in the slab's own method the sheet's conduction edge lies at +0.06 eV from the Fermi level, so with 0.1 eV of smearing electrons enter that band and hold the Fermi level there; the electron barrier uses HSE06's edge with its spin–orbit shift, which lies at +0.20 eV from that one", "some of the sheet's atoms lie about a bond's length from the contact's, so mixed states may lie in its gap"]}, "run_times": ["starting structure from the learned potential PET-MAD, 2 runs (85 to 101 atoms): 39 to 69 s each on 16 vCPUs (AMD EPYC, Intel Xeon).", "r²SCAN+rVV10 relaxation in our DFT code (85 atoms): 856 s on 16 vCPUs (Intel Xeon).", "r²SCAN+rVV10 single point in our DFT code, 2 runs (85 to 101 atoms): 123 to 167 s each on 60 vCPUs (AMD EPYC).", "r²SCAN+rVV10 single points on the whole and its two parts in our DFT code (85 atoms): 269 s on 16 vCPUs (AMD EPYC).", "r²SCAN+rVV10 relaxation in our DFT code (101 atoms): 822 s on 60 vCPUs (AMD EPYC).", "r²SCAN+rVV10 single points on the whole and its two parts in our DFT code (101 atoms): 225 s on 60 vCPUs (AMD EPYC).", "single point in r²SCAN+rVV10, in our DFT code, 2 runs (64 to 80 atoms): 185 to 491 s each on 16 vCPUs (Intel Xeon)."]}